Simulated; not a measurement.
{"formula": "C14H22O4", "space_group": "P2_1", "property": "refractive index and optical absorption", "method": {"name": "r²SCAN+rVV10 by independent particles, moved to HSE06's gap, without excitons, local fields, phonons or spin–orbit coupling", "program": "dft", "known_error": "In our tests on three crystals of molecules or rare-gas atoms the refractive index was 6 to 9% too high, partly because their relaxed cells are denser than the measured ones."}, "notes": ["The onsets rest on HSE06's gap, which is too narrow in such crystals, and leave out excitons, which lower a real edge and so take back much of that error, or reverse it. In our two tests, that gap lay 0.3 and 0.4 eV above the measured edge of absorption.", "Coordinates of k are in the reciprocal axes of the conventional cell.", "The remaining notes are on the crystal's structure and ground state.", "In a crystal of molecules, the gap in r²SCAN+rVV10 was typically 35 to 45% narrower than by G₀W₀ in our tests."], "structure": {"cell": {"a": 6.487, "b": 9.324, "c": 10.296, "beta": 104.95}, "sites": [["C", "2a", 0.0693, 0, 0.0113], ["C", "2a", 0.1115, 0.0421, 0.1591], ["C", "2a", 0.0851, 0.4854, 0.7982], ["C", "2a", 0.1709, 0.7305, 0.7038], ["C", "2a", 0.1958, 0.0684, 0.7041], ["C", "2a", 0.2056, 0.3977, 0.9212], ["C", "2a", 0.253, 0.5941, 0.78], ["C", "2a", 0.2605, 0.9637, 0.6085], ["C", "2a", 0.3372, 0.2124, 0.5672], ["C", "2a", 0.3278, 0.6857, 0.2864], ["C", "2a", 0.3488, 0.8235, 0.6759], ["C", "2a", 0.3533, 0.5565, 0.3796], ["C", "2a", 0.3803, 0.6181, 0.9245], ["C", "2a", 0.4083, 0.057, 0.5473], ["H", "2a", -0.0121, 0.0865, 0.9456], ["H", "2a", 0.0374, 0.4165, 0.7102], ["H", "2a", 0.0445, 0.0437, 0.726], ["H", "2a", 0.0602, 0.7027, 0.6074], ["H", "2a", 0.1342, 0.1577, 0.1721], ["H", "2a", 0.0804, 0.7925, 0.7608], ["H", "2a", 0.118, 0.9395, 0.5272], ["H", "2a", 0.2123, 0.9685, -0.0186], ["H", "2a", 0.1716, 0.7367, 0.2673], ["H", "2a", 0.2554, -0.0114, 0.2174], ["H", "2a", 0.2623, 0.2924, 0.9], ["H", "2a", 0.258, 0.5714, 0.4521], ["H", "2a", 0.2722, 0.2753, 0.4766], ["H", "2a", 0.3197, 0.0741, 0.7995], ["H", "2a", 0.3005, 0.6975, 0.9741], ["H", "2a", 0.3019, 0.4572, 0.3246], ["H", "2a", 0.3598, 0.6577, 0.1902], ["H", "2a", 0.3563, 0.5374, 0.7276], ["H", "2a", 0.3856, 0.0309, 0.4415], ["H", "2a", 0.4288, 0.7639, 0.6113], ["H", "2a", 0.4689, 0.8465, 0.77], ["H", "2a", 0.456, 0.1533, 0.0659], ["O", "2a", 0.0668, 0.376, 1.0038], ["O", "2a", 0.1734, 0.203, 0.6353], ["O", "2a", 0.3883, 0.4806, 0.9879], ["O", "2a", 0.4823, 0.7874, 0.3575]], "relaxed_in": "r²SCAN+rVV10", "starting_structure": "a measured one from the Crystallography Open Database"}, "values": {"refractive_index_at_long_wavelengths": 1.6, "electronic_permittivity": 2.57, "refractive_index_at_589_nm": 1.62, "refractive_index_at_589_nm_by_polarisation": {"nearly perpendicular to the ab plane": 1.6, "along b": 1.62, "at 4° from a": 1.62}, "birefringence_at_long_wavelengths": 0.019, "birefringence_at_589_nm": 0.02, "abbe_number": 77, "onset_of_direct_absorption_at_1_per_μm_eV": 7.39, "onset_above_band_gap_eV": 0.13, "onset_of_direct_absorption_at_10_per_μm_eV": 8.65, "direct_absorption_at_589_nm_per_μm": 0, "efficiency_of_an_ideal_solar_cell_0.5_μm_thick_by_direct_absorption_percent": 0.0}, "ground_state": {"method": "r²SCAN+rVV10", "program": "dft", "energy_above_hull_meV_per_atom": 163, "magnetic_order": "none"}, "notes_on_the_results": {"notes": ["Every transition is moved up by 1.28 eV, which makes the least direct gap 7.28 eV, as in HSE06. The band gap in HSE06 is 7.25 eV, and without phonons nothing is absorbed between the two.", "The transition across r²SCAN+rVV10's least direct gap, at the zone-boundary point k = (0, 0, 0.5), is weak: its Kane energy 2|p|²/m is 0.01 eV, as a mean over polarisations. The first transition at that point whose mean Kane energy is 1 eV or more lies 2.23 eV higher.", "Some polarisation reaches 1 per μm at 7.36 eV, and at 7.67 eV all of them do, a spread of 0.31 eV. The first polarisation lies nearly perpendicular to the bc plane and the last along b, 90° apart.", "The remaining notes are on the crystal's structure and ground state.", "Its volume ends 7% smaller than in the measured structure from which it began. The calculation leaves out thermal and zero-point expansion."]}, "run_times": {"this_property": ["HSE06 single point with band energies (80 atoms, 12 k-points, bands at 7 k-points): 54 s on 16 vCPUs (Intel Xeon).", "r²SCAN+rVV10 single point with independent-particle optics (80 atoms, 36 k-points, 276 bands, k·p interpolation between the k-points): 1.8 min on 16 vCPUs (Intel Xeon).", "r²SCAN+rVV10 single point with independent-particle optics (80 atoms, 36 k-points, 1 k-point for the optics, 125 empty bands): 48 s on 16 vCPUs (Intel Xeon).", "Together these used 56 vCPU-minutes."]}}